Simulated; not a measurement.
{"formula": "KNaEuNbO5", "space_group": "P4/nmm", "property": "refractive index and optical absorption", "method": {"name": "r²SCAN by independent particles, moved to HSE06's gap, without excitons, local fields, phonons or spin–orbit coupling", "program": "dft", "known_error": "We have no test on magnets, and in our tests on 54 other crystals with direct gaps over 1.2 eV, it missed the refractive index measured below the gap by 3% on average."}, "notes": ["Spin–orbit coupling, which is left out, splits a partly filled f shell, and may change the gap and this spectrum markedly.", "The onsets share the error of HSE06's gap. We have no test on trivalent europium, whose empty 4f level may set the gap, and in our tests on three chalcogenides of divalent europium, whose gaps start from 4f levels, HSE06 was 1 to 1.5 eV narrower than the measured gap.", "The remaining notes are on the crystal's structure and ground state.", "r²SCAN puts Eu's filled 4f levels too high, which narrows the gap of a compound of divalent Eu or closes it, and its volume can be 5% too small. It also binds trivalent Eu too weakly, by about 0.6 eV for each Eu atom beyond its usual error, in our test against measurement.", "Beside the open 4f shell of trivalent Ce, Eu or Yb, the gap in r²SCAN usually opens at the 4f levels, and was 4 to 8 times too narrow in our tests on five oxides.", "r²SCAN can choose the wrong magnetic order, or give one to a crystal that really has none."], "caution": "Some of these results are doubtful; see the notes after them.", "values": {"refractive_index_at_long_wavelengths": 1.82, "electronic_permittivity": 3.33, "refractive_index_at_589_nm": 1.86, "refractive_index_at_589_nm_by_polarisation": {"across c": 1.87, "along c": 1.83}, "birefringence_at_long_wavelengths": 0.027, "birefringence_at_589_nm": 0.034, "abbe_number": 34, "onset_of_direct_absorption_at_1_per_μm_eV": 3.6, "onset_above_band_gap_eV": 0.06, "onset_of_direct_absorption_at_10_per_μm_eV": 4.43, "direct_absorption_at_589_nm_per_μm": 0, "efficiency_of_an_ideal_solar_cell_0.5_μm_thick_by_direct_absorption_percent": 0.8}, "structure": {"origin_choice": 2, "cell": {"a": 5.676, "c": 8.217}, "sites": [["K", "2a", 0.75, 0.25, 0], ["Na", "2c", 0.25, 0.25, 0.2422], ["Eu", "2b", 0.75, 0.25, 0.5], ["Nb", "2c", 0.25, 0.25, 0.741], ["O", "2c", 0.25, 0.25, 0.9652], ["O", "8j", 0.0184, 0.0184, 0.6691]], "relaxed_in": "r²SCAN", "starting_structure": "a calculated one from the Materials Project"}, "ground_state": {"method": "r²SCAN", "program": "dft", "energy_above_hull_meV_per_atom": 0, "magnetic_order": "antiferromagnetic"}, "notes_on_the_results": {"notes": ["Every transition is moved up by 2.69 eV, which makes the least direct gap 3.60 eV, as in HSE06. The band gap in HSE06 is 3.53 eV, and without phonons nothing is absorbed between the two.", "The transition across r²SCAN's least direct gap, at A, is forbidden or nearly so: its Kane energy 2|p|²/m is under 0.01 eV. No transition at that point up to 3.0 eV higher has a mean Kane energy of 1 eV.", "Some polarisation reaches 1 per μm at 3.60 eV, but from 3.92 to 4.20 eV none does, and only at 4.34 eV do they all. By axis, it is first reached at 3.60 eV across c and 4.20 eV along c. In between, the strongest absorption falls back to 0.00 per μm, at 4.12 eV.", "Up to 11 eV, the mean ε₂, smoothed, has 5 peaks, of which the lowest in energy and the most prominent are 1.4 at 4.6 eV, 0.44 at 6.3 eV, 1.3 at 7.2 eV and 4.4 at 9.2 eV.", "The shift exceeds the gap that it corrects, so the strength of the absorption near the edge is uncertain. Where that absorption is strong, the index is uncertain too, even at long wavelengths. In a magnet one shift for all transitions is crude, and those within an ion's own shell, which colour many such crystals, are missing. r²SCAN misplaces the f levels of Eu, so the transitions from or to them are unreliable.", "A weaker band lies below the main absorption, and the onset at 1 per μm may be either's.", "The remaining notes are on the crystal's structure and ground state.", "Its Eu has a moment of about 6 μB, which marks it as trivalent, or nearly so. The real trivalent ion has no moment in its ground state, since its orbital moment, which is left out here, cancels its spin. r²SCAN also puts its one empty majority-spin 4f level at or just above the Fermi level, which closes any real gap or makes it far too narrow."]}, "run_times": {"this_property": ["HSE06 single point with band energies (18 atoms, 32 k-points, bands at 1 k-point, spin-polarised): 75 s on 16 vCPUs (AMD EPYC).", "r²SCAN single point with independent-particle optics (18 atoms, 150 k-points, 90 empty bands, spin-polarised): 18 min on 4 vCPUs (AMD EPYC).", "r²SCAN single point with independent-particle optics (18 atoms, 150 k-points, 1 k-point for the optics, 58 empty bands, spin-polarised): 49 s on 16 vCPUs (AMD EPYC).", "Together these used 1.7 vCPU-hours."]}}